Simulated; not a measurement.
{"formula": "LaSb3Se6", "space_group": "P2_1/m", "property": "band gap", "method": {"name": "HSE06, without phonons or spin–orbit coupling, but for the values that name the coupling", "program": "dft", "known_error": "In our tests on 150 semiconductors to which it gave 1 to 4 eV, HSE06 missed the measured gap by 0.3 eV on average, and was up to about 1 eV too narrow in ionic ones."}, "notes": ["HSE06's band edges were sought on its k-mesh, at points where the ground state's bands lie at or near their edges, and where its own levels pointed to a narrower gap. So a place that symmetry doesn't fix is usually taken from those bands, and is only rough.", "The change that spin–orbit coupling makes to the gap is from HSE06 made self-consistent with it.", "In our tests on 16 gaps under 4 eV, HSE06 with the coupling was 0.2 eV narrower than measured on average, and it can be 1 eV narrower in an ionic crystal.", "Coordinates of k are in the reciprocal axes of the conventional cell."], "values": {"band_gap_eV": 1.18, "gap_type": "indirect", "valence_top_at": "zone-boundary point k = (0, 0, 0.5)", "conduction_bottom_at": "zone-boundary point k = (0.5, 0, 0)", "least_direct_gap_eV": 1.28, "least_direct_gap_at": "near k = (0.2, 0, 0.3)", "band_gap_with_spin_orbit_eV": 1.09, "least_direct_gap_with_spin_orbit_eV": 1.21}, "structure": {"cell": {"a": 12.134, "b": 4.048, "c": 12.12, "beta": 104.7}, "sites": [["La", "2e", 0.1874, 0.25, 0.0328], ["Sb", "2e", 0.3384, 0.25, 0.4347], ["Sb", "2e", 0.5984, 0.25, 0.1517], ["Sb", "2e", 0.9625, 0.25, 0.6946], ["Se", "2e", 0.1252, 0.25, 0.4639], ["Se", "2e", 0.2521, 0.25, 0.7936], ["Se", "2e", 0.5982, 0.25, 0.4157], ["Se", "2e", 0.6133, 0.25, 0.9392], ["Se", "2e", 0.776, 0.25, 0.7639], ["Se", "2e", 0.9669, 0.25, 0.1176]], "relaxed_in": "r²SCAN+rVV10", "starting_structure": "a calculated one from the Open Quantum Materials Database"}, "ground_state": {"method": "r²SCAN+rVV10", "program": "dft", "energy_above_hull_meV_per_atom": 10, "band_gap_eV": 0.87, "band_gap_with_spin_orbit_eV": 0.8, "magnetic_order": "none"}, "run_times": {"this_property": ["HSE06 single point with band energies (20 atoms, 36 k-points, bands at 4 k-points): 32 s on 32 vCPUs (AMD EPYC).", "HSE06 single point with band energies (20 atoms, 8 k-points, bands at 3 k-points): 26 s on 16 vCPUs (AMD EPYC).", "HSE06+SOC single point with band energies (20 atoms, 8 k-points, bands at 3 k-points): 91 s on 32 vCPUs (AMD EPYC).", "Together these used 73 vCPU-minutes."]}}